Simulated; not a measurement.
{"formula": "Rb3RhF7", "space_group": "Cm", "property": "Bader charges", "method": {"name": "r²SCAN, with Bader's analysis of the density", "program": "our DFT code", "known_error": "In our tests on over 100 crystals, our DFT code's and VASP's mean charges of an element differed by 0.01 e in the median, and by about 0.3 e at most, in perchlorates, where our DFT code's match a calculation with all the electrons."}, "notes": ["Sites are numbered by element in the order of the structure's list, and are given only where an element's atoms differ by 0.05 e or more.", "A Bader charge is not an oxidation state: in a salt it's usually smaller, and in an alloy it also counts how the atoms share the space.", "Our own script averages the atoms' charges, and gives any maximum of the density on a bond between two like atoms of a non-metal or metalloid to those atoms.", "The remaining notes are on the crystal's structure and ground state.", "r²SCAN can choose the wrong magnetic order, or give one to a crystal that really has none."], "caution": "The crystal's structure or ground state is in some doubt; see the notes after the results.", "structure": {"cell": {"a": 7.814, "b": 8.012, "c": 6.711, "beta": 89.45}, "sites": [["Rb", "2a", 0, 0, 0], ["Rb", "4b", 0.2536, 0.2531, 0.533], ["Rh", "2a", 0.4852, 0, 0.0384], ["F", "2a", 0.3179, 0, 0.2564], ["F", "2a", 0.6509, 0, 0.8174], ["F", "2a", 1.0081, 0, 0.5824], ["F", "4b", 0.109, 0.3321, 0.1753], ["F", "4b", 0.3594, 0.1672, 0.9031]], "relaxed_in": "r²SCAN", "starting_structure": "a calculated one from the Alexandria database"}, "values": {"mean_charges_e": {"Rb": 0.92, "Rh": 2.02, "F": -0.68}, "charges_of_unlike_sites_e": {"F1": -0.68, "F2": -0.68, "F3": -0.88, "F4": -0.63, "F5": -0.63}, "mean_basin_volumes_Å3": {"Rb": 26.9, "Rh": 10.5, "F": 16.4}}, "ground_state": {"method": "r²SCAN", "program": "our DFT code", "energy_above_hull_meV_per_atom": 39, "magnetic_order": "ferromagnetic", "kind_of_order_is_decided_in_this_method": false}, "notes_on_the_results": {"notes": ["The remaining notes are on the crystal's structure and ground state.", "The crystal's relaxation moved far from the starting structure.", "The magnetic order is undecided, since the lowest states are too close to rank with confidence.", "Without a U, the gap in r²SCAN of a compound with moments on an open d shell can be several times too narrow.", "The ground state leaves out spin–orbit coupling, which is strong on Rh, and can change or remove the moments, and with them the order and any gap."]}, "run_times": {"this_property": ["Our DFT code, r²SCAN single point with Bader charges (11 atoms, 192 k-points, spin-polarised): 63 s on 16 vCPUs (Intel Xeon)."]}}